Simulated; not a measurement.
{"formula": "LiZn(CO3)(OH)", "space_group": "Pmn2_1", "property": "phonon spectrum", "method": {"name": "harmonic phonons by finite displacements in r²SCAN", "program": "The DFT code for the forces and phonopy 4.13 for the interpolation, with our own scripts for the force constants and sums", "known_error": "In our tests of r²SCAN on insulators without moments, the highest optical frequency at Γ, without any longitudinal shift, was typically 1.3% from the measured one (91 crystals) and the entropy at 298 K 1.2% (62), with nine in ten within about 6 and 4%, but one soft polar mode was 30% too low."}, "notes": ["The force constants are from frozen waves at 12 distinct wavevectors, on a superlattice that is at least 10 Å across.", "The LO–TO splitting is from Born charges and ε∞ found by perturbation theory with r²SCAN.", "The optical frequencies at Γ are without the shift of the longitudinal modes.", "The sums over the modes are given whether or not the crystal survives to each temperature, and leave out anharmonicity and thermal expansion.", "An instability between the calculated wavevectors could be missed, as could a weak one to a uniform strain.", "The Debye temperature is that of a Debye spectrum with the same mean frequency, and can lie far from the usual one, which rests on the sound waves.", "The dispersion's lines are in the reciprocal axes of the conventional cell, and run from Γ up to the wave that doubles the primitive cell. A point with * is interpolated, which is least sure for the lowest branches, and can make a real mode imaginary. At ζ = 0 the longitudinal modes have their shift for that direction.", "Wavevectors q are in the reciprocal axes of the conventional cell.", "The remaining notes are on the crystal's structure and ground state.", "The gap in r²SCAN is typically 20 to 30% too narrow, by our tests."], "caution": "Some of these results are doubtful; see the notes after them.", "values": {"has_imaginary_modes": null, "highest_frequency_cm-1": 3512, "optical_frequencies_at_gamma_cm-1": [34, 55, 100, 105, 126, 127, 127, 144, 146, 155, 156, 216, 241, 260, 293, 356, 359, 370, 373, 393, 402, 440, 448, 474, 475, 508, 524, 719, 722, 763, 764, 833, 834, 905, 931, 1003, 1003, 1091, 1094, 1459, 1467, 1501, 1555, 3463, 3505], "highest_longitudinal_frequency_at_gamma_cm-1": 3512, "frequencies_at_zone_boundary_cm-1": {"q = (0, 0, 1/2)": [23, 23, 43, 43, 97, 97, 103, 103, 126, 126, 149, 149, 150, 150, 232, 232, 276, 276, 360, 360, 372, 372, 399, 399, 443, 443, 475, 475, 545, 545, 721, 721, 765, 765, 834, 834, 933, 933, 1002, 1002, 1093, 1093, 1466, 1466, 1555, 1555, 3506, 3506], "q = (0, 1/2, 0)": [37, 46, 68, 82, 89, 97, 127, 132, 132, 139, 146, 156, 180, 191, 235, 257, 269, 293, 369, 373, 378, 381, 408, 412, 465, 466, 475, 475, 513, 513, 723, 728, 763, 764, 833, 834, 903, 905, 1002, 1003, 1088, 1091, 1461, 1516, 1533, 1583, 3469, 3485], "q = (0, 1/2, 1/2)": [42, 42, 85, 85, 88, 88, 126, 126, 136, 136, 151, 151, 185, 185, 252, 252, 275, 275, 371, 371, 379, 379, 408, 408, 464, 464, 475, 475, 519, 519, 726, 726, 764, 764, 833, 833, 903, 903, 1002, 1002, 1089, 1089, 1490, 1490, 1557, 1557, 3477, 3477], "q = (1/2, 0, 0)": [64, 64, 93, 93, 136, 136, 170, 170, 184, 184, 200, 200, 223, 223, 235, 235, 288, 288, 357, 357, 400, 400, 415, 415, 441, 441, 490, 490, 538, 538, 716, 716, 760, 760, 860, 860, 897, 897, 1054, 1054, 1091, 1091, 1427, 1427, 1466, 1466, 3461, 3461], "q = (1/2, 0, 1/2)": [64, 64, 81, 81, 142, 142, 168, 168, 186, 186, 204, 204, 223, 223, 236, 236, 286, 286, 357, 357, 400, 400, 415, 415, 441, 441, 490, 490, 538, 538, 716, 716, 760, 760, 860, 860, 897, 897, 1054, 1054, 1091, 1091, 1427, 1427, 1466, 1466, 3461, 3461], "q = (1/2, 1/2, 1/2)": [89, 89, 127, 127, 138, 138, 148, 148, 186, 186, 200, 200, 235, 235, 251, 251, 306, 306, 368, 368, 404, 404, 422, 422, 442, 442, 491, 491, 526, 526, 720, 720, 759, 759, 860, 860, 889, 889, 1056, 1056, 1087, 1087, 1440, 1440, 1474, 1474, 3461, 3461], "q = (1/2, 1/2, 0)": [90, 90, 130, 130, 133, 133, 150, 150, 183, 183, 205, 205, 236, 236, 244, 244, 308, 308, 368, 368, 403, 403, 423, 423, 441, 441, 491, 491, 526, 526, 720, 720, 759, 759, 860, 860, 889, 889, 1056, 1056, 1087, 1087, 1440, 1440, 1474, 1474, 3461, 3461]}, "dispersion_cm-1": {"(ζ, 0, 0)": {"ζ = 0": [0, 0, 0, 34, 55, 100, 123, 127, 127, 129, 144, 146, 155, 156, 216, 241, 260, 293, 356, 359, 373, 393, 400, 402, 440, 448, 475, 508, 524, 533, 719, 722, 763, 764, 833, 844, 905, 931, 1003, 1020, 1091, 1094, 1459, 1467, 1501, 1555, 3463, 3505], "ζ = 1/4": [43, 45, 61, 102, 107, 123, 141, 147, 165, 173, 175, 178, 207, 207, 219, 233, 259, 282, 355, 357, 392, 400, 403, 414, 433, 434, 494, 501, 526, 540, 718, 720, 761, 762, 848, 853, 900, 912, 1030, 1037, 1091, 1092, 1440, 1448, 1480, 1511, 3460, 3479], "ζ = 1/2": [64, 64, 93, 93, 136, 136, 170, 170, 184, 184, 200, 200, 223, 223, 235, 235, 288, 288, 357, 357, 400, 400, 415, 415, 441, 441, 490, 490, 538, 538, 716, 716, 760, 760, 860, 860, 897, 897, 1054, 1054, 1091, 1091, 1427, 1427, 1466, 1466, 3461, 3461]}, "(0, ζ, 0)": {"ζ = 0": [0, 0, 0, 34, 55, 100, 105, 126, 127, 133, 144, 146, 155, 184, 216, 244, 260, 296, 356, 370, 370, 373, 402, 435, 440, 474, 475, 475, 508, 528, 720, 722, 763, 766, 833, 834, 905, 936, 1003, 1003, 1091, 1094, 1459, 1501, 1550, 1582, 3463, 3512], "ζ = 1/4*": [24, 41, 43, 80, 93, 93, 98, 127, 131, 140, 142, 156, 166, 185, 228, 245, 269, 290, 369, 370, 373, 377, 402, 426, 452, 474, 475, 475, 508, 522, 721, 726, 761, 767, 833, 834, 903, 920, 1002, 1003, 1090, 1092, 1464, 1511, 1536, 1582, 3465, 3499], "ζ = 1/2": [37, 46, 68, 82, 89, 97, 127, 132, 132, 139, 146, 156, 180, 191, 235, 257, 269, 293, 369, 373, 378, 381, 408, 412, 465, 466, 475, 475, 513, 513, 723, 728, 763, 764, 833, 834, 903, 905, 1002, 1003, 1088, 1091, 1461, 1516, 1533, 1583, 3469, 3485]}, "(0, 0, ζ)": {"ζ = 0": [0, 0, 0, 34, 57, 100, 105, 126, 127, 127, 144, 146, 155, 156, 235, 241, 260, 293, 357, 359, 370, 373, 393, 402, 441, 448, 474, 475, 524, 562, 719, 723, 764, 765, 833, 834, 931, 935, 1003, 1003, 1091, 1094, 1466, 1467, 1555, 1555, 3505, 3507], "ζ = 1/4*": [12, 24, 31, 50, 58, 101, 105, 120, 126, 127, 145, 147, 154, 155, 234, 237, 265, 287, 358, 360, 370, 373, 395, 401, 441, 446, 475, 475, 531, 557, 720, 722, 765, 765, 833, 834, 931, 934, 1003, 1003, 1092, 1094, 1466, 1467, 1555, 1555, 3505, 3506], "ζ = 1/2": [23, 23, 43, 43, 97, 97, 103, 103, 126, 126, 149, 149, 150, 150, 232, 232, 276, 276, 360, 360, 372, 372, 399, 399, 443, 443, 475, 475, 545, 545, 721, 721, 765, 765, 834, 834, 933, 933, 1002, 1002, 1093, 1093, 1466, 1466, 1555, 1555, 3506, 3506]}}, "density_of_states": {"bin_width_cm-1": 200, "percent_of_modes": [26, 19, 18, 8, 8, 8, 0, 8, 0, 0, 0, 0, 0, 0, 0, 0, 0, 4]}, "mean_frequency_cm-1": 662, "mean_frequency_by_element_cm-1": {"Li": 409, "Zn": 177, "H": 1716, "C": 1012, "O": 496}, "debye_temperature_of_the_mean_frequency_K": 1271, "widest_gap_cm-1": 1877, "branch_groups": [{"branches": 18, "range_cm-1": [0, 308], "kinetic_energy_percent": {"O": 60, "Zn": 28}}, {"branches": 12, "range_cm-1": [355, 562], "kinetic_energy_percent": {"O": 48, "Li": 41}}, {"branches": 2, "range_cm-1": [716, 728], "kinetic_energy_percent": {"O": 90}}, {"branches": 2, "range_cm-1": [759, 767], "kinetic_energy_percent": {"O": 92}}, {"branches": 2, "range_cm-1": [833, 860], "kinetic_energy_percent": {"C": 78, "O": 21}}, {"branches": 2, "range_cm-1": [889, 936], "kinetic_energy_percent": {"H": 91}}, {"branches": 2, "range_cm-1": [1002, 1056], "kinetic_energy_percent": {"H": 94}}, {"branches": 2, "range_cm-1": [1087, 1094], "kinetic_energy_percent": {"O": 99}}, {"branches": 4, "range_cm-1": [1427, 1583], "kinetic_energy_percent": {"C": 73, "O": 27}}, {"branches": 2, "range_cm-1": [3460, 3512], "kinetic_energy_percent": {"H": 94}}], "zero_point_energy_meV_per_atom": 123.2, "vibrational_free_energy_meV_per_atom": {"50 K": 123, "100 K": 121, "200 K": 114, "298 K": 100, "600 K": 29, "1000 K": -112}, "vibrational_entropy_J_per_K_mol_atoms": {"50 K": 1.4, "100 K": 4.5, "200 K": 10.7, "298 K": 16.0, "600 K": 28.3, "1000 K": 39.2}, "isochoric_heat_capacity_J_per_K_mol_atoms": {"50 K": 2.7, "100 K": 6.5, "200 K": 11.6, "298 K": 14.9, "600 K": 20.0, "1000 K": 22.4}, "isochoric_specific_heat_at_298_K_J_per_g_K": 0.799, "mean_on_site_force_constant_N_per_m": {"Li": 75, "Zn": 188, "H": 260, "C": 910, "O": 402}, "rms_displacement_along_one_axis_at_298_K_Å": null, "rms_displacement_along_one_axis_at_0_K_Å": null, "rms_displacement_by_axis_at_298_K_Å": null}, "structure": {"cell": {"a": 3.305, "b": 5.292, "c": 9.531}, "sites": [["Li", "2a", 0, 0.1668, 0], ["Zn", "2a", 0, 0.4295, 0.338], ["H", "2a", 0, 0.6283, 0.029], ["C", "2a", 0, 0.9413, 0.2715], ["O", "2a", 0, 0.1485, 0.1996], ["O", "2a", 0, 0.5258, 0.9436], ["O", "2a", 0, 0.728, 0.2079], ["O", "2a", 0, 0.9549, 0.4061]], "relaxed_in": "r²SCAN", "starting_structure": "a calculated one from the Open Quantum Materials Database"}, "ground_state": {"method": "r²SCAN", "program": "dft", "energy_above_hull_meV_per_atom": 0, "magnetic_order": "none"}, "notes_on_the_results": {"notes": ["The zone's boundary is listed only where a wave doubles the cell. The softest mode there has 49% of its kinetic energy on Zn and 39% on O, and moves the atoms mostly along a.", "A mode at Γ or on the zone's boundary is too soft, beside the calculation's noise, to be sure of its frequency or that it's real, so the displacements are unsettled and may be far off, and the sums at 50 to 200 K are less sure than the rest."]}, "run_times": {"this_property": ["r²SCAN single point, 33 runs (16 atoms, 64 k-points): 12 to 19 s each on 4 vCPUs (AMD EPYC), summing to 8.8 min.", "r²SCAN single point, 144 runs: from 7 s (32 atoms, 32 k-points) to 32 s (64 atoms, 16 k-points) on 16 vCPUs (AMD EPYC), summing to 30 min.", "r²SCAN DFPT permittivity and Born charges with their ground state (16 atoms, 60 k-points, further k-points of its own for the field's response): 11 s on 16 vCPUs (AMD EPYC).", "phonopy, phonon spectrum and thermal properties from given force constants (16 atoms): 5 s on 4 vCPUs (AMD EPYC).", "phonopy, phonon density of states from given force constants (16 atoms): 3 s on 4 vCPUs (AMD EPYC).", "phonopy, phonon dispersion from given force constants (16 atoms): 2 s on 4 vCPUs (AMD EPYC).", "Together these used 8.5 vCPU-hours."]}}